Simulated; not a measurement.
{"formula": "CoCrV4O12", "space_group": "P1", "property": "band gap and magnetic moments under pressure", "method": {"name": "r²SCAN+U (U = 2.3 eV on Co, 1 eV on Cr and 1 eV on V), from cells of slightly less and more volume with the shape and atoms relaxed, at 0 K", "program": "dft", "known_error": "In our tests of r²SCAN on nine mostly stiff crystals without moments, the gap's dE/d ln V was on average 1.0 eV from the measured one and its dE/dP 7 meV per GPa, though a soft crystal's error per GPa can be many times that, and those tests say nothing of a magnet's slopes."}, "notes": ["The remaining notes are on the crystal's structure and ground state.", "In our tests on oxides, the gap in r²SCAN with a U missed measured ones by 0.5 eV on average, and was about as often too wide as too narrow.", "r²SCAN+U can choose the wrong magnetic order, or give one to a crystal that really has none.", "With a U, an order of the d orbitals can distort a crystal far more than it really does."], "caution": "Some of these results are doubtful; see the notes after them.", "structure": {"cell": {"a": 5.704, "b": 6.631, "c": 6.71, "alpha": 83.75, "beta": 75.36, "gamma": 74.58}, "sites": [["Co", "1a", 0, 0, 0], ["Cr", "1a", 0.5114, 0.166, 0.8267], ["V", "1a", 0.0195, 0.8805, 0.5238], ["V", "1a", 0.0247, 0.4751, 0.1045], ["V", "1a", 0.5216, 0.2855, 0.3037], ["V", "1a", 0.5296, 0.6941, 0.7028], ["O", "1a", 0.0081, 0.704, 0.9697], ["O", "1a", 0.0202, 0.9998, 0.2969], ["O", "1a", 0.1473, 0.2652, 0.9423], ["O", "1a", 0.2201, 0.4527, 0.2677], ["O", "1a", 0.3281, 0.7467, 0.5339], ["O", "1a", 0.4297, 0.8833, 0.8766], ["O", "1a", 0.4688, 0.171, 0.544], ["O", "1a", 0.542, 0.4554, 0.81], ["O", "1a", 0.6198, 0.1245, 0.0882], ["O", "1a", 0.7311, 0.4597, 0.2471], ["O", "1a", 0.8293, 0.7022, 0.5592], ["O", "1a", 0.8856, 0.0549, 0.7122]], "relaxed_in": "r²SCAN+U (U = 2.3 eV on Co, 1 eV on Cr and 1 eV on V)", "starting_structure": "a calculated one from the Alexandria database"}, "values": {"gap_slope_with_pressure_meV_per_GPa": -4.9, "gap_slope_with_log_volume_eV": 0.35, "least_direct_gap_slope_with_log_volume_eV": 0.44, "log_moment_slope_with_log_volume": 0.13, "hydrostatic_bulk_modulus_GPa": 72.1}, "ground_state": {"method": "r²SCAN+U", "program": "dft", "energy_above_hull_meV_per_atom": 49, "band_gap_eV": 0.35, "magnetic_order": "ferrimagnetic", "kind_of_order_is_decided_in_this_method": false}, "notes_on_the_results": {"notes": ["With 1% less and more volume (steps of 0.01 in ln V), and the shape and atoms relaxed, in the same magnetic order, the pressure changes by +0.73 and −0.71 GPa, which is a bulk modulus of 72.1 GPa. Each 1% of volume changes a by 0.32%, b by 0.28% and c by 0.34%, and the angles too.", "The r²SCAN+U gap changes by −3 meV when squeezed and by +4 meV when stretched, so dE/d ln V is 0.35 eV and dE/dP is −4.9 meV per GPa.", "The least direct gap changes by −3 meV when squeezed and by +5 meV when stretched, so its dE/d ln V is 0.44 eV and its dE/dP is −6.1 meV per GPa.", "The integral of the spin density's size, which is 0.40 μB per atom, changes by −0.13% when squeezed and by +0.13% when stretched, so d ln m/d ln V is 0.13. The net moment doesn't change.", "A slope of under 1 eV in the volume is within the method's error, so even its sign is unsure.", "The remaining notes are on the crystal's structure and ground state.", "The crystal's relaxation began in space group C2 with 18 atoms in the primitive cell, and didn't keep that symmetry.", "The magnetic order is undecided, since the lowest states are too close to rank with confidence."]}, "run_times": {"this_property": ["r²SCAN+U relaxation in a fixed cell, 11 runs (18 atoms, 175 k-points, spin-polarised): from 91 s (2 steps) to 6.1 min (9 steps) on 16 vCPUs (AMD EPYC), summing to 46 min.", "r²SCAN+U single point with band energies, 3 runs (18 atoms, 175 k-points, bands at 73 k-points, spin-polarised): 53 to 62 s each on 16 vCPUs (AMD EPYC), summing to 2.9 min.", "Together these used 13 vCPU-hours."]}}